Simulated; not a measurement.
{"formula": "CuGaSe2", "space_group": "I-42d", "property": "the elastic constants, and the bulk, shear and Young's moduli", "method": {"name": "small strains, starting from the crystal as relaxed in vdW-DF-cx", "program": "VASP 6.6.1", "run_in": "vdW-DF-cx", "as_run": ["VASP strained the relaxed crystal, in vdW-DF-cx."], "in_general": "The cell is strained slightly along each independent direction, its atoms are relaxed, and the elastic constants are read from the stresses, in the ground state's own method and magnetic order. The moduli are Hill's means for a dense polycrystal at 0 K. They say how a perfect crystal gives at first, and nothing of when it yields or breaks. Our DFT code, VASP or ABINIT gives the forces and stresses, and our own scripts fit the constants to them. Outside our DFT code they also relax the atoms, and they correct VASP's stress for its cutoff."}, "notes": ["VASP strained the relaxed crystal, in vdW-DF-cx."], "values": {"bulk_modulus_in_GPa": 68, "shear_modulus_in_GPa": 28, "Young's_modulus_in_GPa": 74}, "structure": {"cell": {"a": 5.604, "c": 11.123}, "sites": [["Cu", "4a", 0, 0, 0], ["Ga", "4b", 0, 0, 0.5], ["Se", "8d", 0.2427, 0.25, 0.125]], "relaxed_in": "vdW-DF-cx", "starting_structure": "a measured one from the Crystallography Open Database"}, "notes_on_the_results": {"notes": ["Elastic constants in GPa (atoms relaxed under strains of about 2%, x along a and y in the plane of a and b): C₁₁ = 91.2, C₁₂ = 56.3, C₁₃ = 56.3, C₃₃ = 90.6, C₄₄ = 38.8, C₆₆ = 39.4.", "A polycrystal, by Hill's mean: bulk modulus 67.8 GPa, shear modulus 28.2 GPa, Young's modulus 74.3 GPa, Poisson's ratio 0.32."]}, "run_times": {"this_calculation": ["The learned potential PET-OMat, finite-difference Hessian to precondition DFT's relaxation, 4 runs (8 atoms): 7 to 11 s each on 4 vCPUs, summing to 36 s.", "VASP, vdW-DF-cx relaxation in a fixed cell for the elastic constants, 4 runs (8 atoms, 12×12×12 k-mesh, 3 steps): 8.5 to 34 min each on 16 vCPUs (AMD EPYC), summing to 72 min.", "Together these used 19 vCPU-hours."]}}